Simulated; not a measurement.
{"formula": "ScAgSn", "space_group": "P-62m", "property": "Seebeck coefficient against doping and temperature", "of": {"carriers": "electrons"}, "method": {"name": "Boltzmann equation at a constant relaxation time, on r²SCAN's bands with spin–orbit coupling", "program": "The DFT code and BoltzTraP2 26.3.1", "known_error": "In our tests on six undoped semimetals at 300 K, it had the wrong sign in four, and missed the measured coefficients by 9 to 177 μV/K. In later tests with the DFT code on ScAs and WSi₂, whose bands overlap by over 1 eV, it had the right signs, and missed their small coefficients by up to 7 μV/K. Our only test on a doped crystal whose bands overlap by over 0.1 eV in r²SCAN was Cu₃SbSe₄, which is really a semiconductor, and there it missed measured coefficients by up to 340 μV/K."}, "notes": ["BoltzTraP2 interpolated the bands from 403 k-points that symmetry leaves distinct, and misses further points near the edges by about 2 meV.", "Each mass is that of one parabolic band with as many electrons and the same conductivity or Seebeck coefficient. Those are of the electrons alone, and count the undoped crystal's own among them.", "The values without an axis are for grains of all orientations side by side.", "While one sign of carrier conducts, the coefficient depends on how the relaxation time changes with energy, and not on its length. The second set of values has scattering in proportion to the density of states, which in doped crystals missed measurements by more, nearly always falling short, and sometimes had the wrong sign. Among undoped semimetals it had the measured sign in CoSi, NbP, NbAs, TaAs and ScAs, but on r²SCAN's bands not in Fe₂VAl.", "Doping only moves the Fermi level in the static crystal's bands, which is crude at 10²¹ per cm³. Phonon drag and polarons are left out, and whether the crystal can be so doped or so heated isn't calculated.", "The remaining notes are on the crystal's structure and ground state.", "A real form can lie above another if it is made at high pressure or temperature. DFT can also misrank two forms, as r²SCAN puts rutile above anatase, and hcp Co above bcc."], "caution": "Some of these results are doubtful; see the notes after them.", "structure": {"cell": {"a": 7.154, "c": 4.326}, "sites": [["Sc", "3f", 0.4314, 0, 0], ["Ag", "3g", 0.7523, 0, 0.5], ["Sn", "1a", 0, 0, 0], ["Sn", "2d", "1/3", "2/3", 0.5]], "relaxed_in": "r²SCAN", "starting_structure": "a measured one from the Crystallography Open Database"}, "values": {"net_doping_per_cm3": [1e+18, 1e+19, 1e+20, 1e+21], "seebeck_coefficient_microvolt_per_K": {"300 K": [-10, -10, -9, -5], "600 K": [-6, -6, -7, -13], "900 K": [8, 7, 5, -11]}, "seebeck_coefficient_with_scattering_by_density_of_states_microvolt_per_K": {"300 K": [-9, -9, -9, -1], "600 K": [-5, -6, -6, 0], "900 K": [8, 8, 7, 7]}, "seebeck_coefficient_by_axis_microvolt_per_K": {"a": {"300 K": [1, 1, 3, 0], "600 K": [10, 10, 9, -7], "900 K": [24, 23, 21, -3]}, "c": {"300 K": [-20, -20, -21, -8], "600 K": [-19, -19, -21, -17], "900 K": [-6, -6, -8, -17]}}, "conductivity_over_relaxation_time_1e18_per_ohm_m_s": {"300 K": [48, 48, 49, 53], "600 K": [49, 49, 49, 54], "900 K": [52, 52, 52, 55]}, "conductivity_over_relaxation_time_by_axis_1e18_per_ohm_m_s": {"a": {"300 K": [34, 34, 34, 30], "600 K": [34, 34, 34, 33], "900 K": [36, 36, 36, 35]}, "c": {"300 K": [76, 76, 79, 99], "600 K": [79, 79, 81, 96], "900 K": [85, 85, 85, 94]}}, "undoped_seebeck_coefficient_microvolt_per_K": {"300 K": -10, "600 K": -6, "900 K": 8}, "undoped_seebeck_coefficient_with_scattering_by_density_of_states_microvolt_per_K": {"300 K": -9, "600 K": -5, "900 K": 8}, "undoped_seebeck_coefficient_by_axis_microvolt_per_K": {"a": {"300 K": 1, "600 K": 10, "900 K": 24}, "c": {"300 K": -20, "600 K": -19, "900 K": -6}}, "undoped_conductivity_over_relaxation_time_1e18_per_ohm_m_s": {"300 K": 48, "600 K": 49, "900 K": 52}, "undoped_conductivity_over_relaxation_time_by_axis_1e18_per_ohm_m_s": {"a": {"300 K": 34, "600 K": 34, "900 K": 36}, "c": {"300 K": 76, "600 K": 79, "900 K": 85}}, "undoped_carriers_of_each_sign_per_cm3": {"300 K": 4.7e+20, "600 K": 5.4e+20, "900 K": 6.6e+20}, "fermi_level_above_the_conduction_band_bottom_eV": {"300 K": [0.14, 0.14, 0.15, 0.26], "600 K": [0.14, 0.14, 0.15, 0.26], "900 K": [0.14, 0.14, 0.15, 0.25]}, "conductivity_mass_in_electron_masses": {"300 K": [0.49, 0.49, 0.51, 0.8], "600 K": [0.58, 0.59, 0.61, 0.83], "900 K": [0.71, 0.71, 0.73, 0.92]}, "seebeck_mass_in_electron_masses": {"300 K": [0.92, 0.92, 0.87, 0.74], "600 K": [0.94, 0.94, 0.92, 0.85], "900 K": [0.95, 0.95, 0.94, 0.87]}, "highest_power_factor_over_relaxation_time_1e10_W_per_m_K2_s": {"300 K": 0.5, "600 K": 0.91, "900 K": 0.66}, "doping_at_that_power_factor_per_cm3": {"300 K": 1e+17, "600 K": 1e+21, "900 K": 1e+21}, "seebeck_coefficient_at_that_power_factor_microvolt_per_K": {"300 K": -10, "600 K": -13, "900 K": -11}, "overlap_of_these_bands_eV": 0.5}, "ground_state": {"method": "r²SCAN", "program": "dft", "energy_above_hull_meV_per_atom": 8, "magnetic_order": "none"}, "notes_on_the_results": {"notes": ["The undoped crystal's own electrons and holes change the coefficient by 10 μV/K or more up to 10²¹ per cm³ at 300 K, up to 10²¹ at 600 K and up to 10²¹ at 900 K, and the second set's often at heavier doping and lower temperature too. Those values, of which some even have their sign reversed, hang on the overlap, and on giving electrons and holes the same relaxation time. r²SCAN can close a real gap. HSE06 gives these bands no gap.", "The bands have an overlap of 0.50 eV, against an overlap of 0.47 eV without spin–orbit coupling. A narrow gap or an overlap can change much with the method, and these results with it.", "Within 0.3 eV of their bottom, the conduction bands have minima at a point near k = (0.2, 0.2, 0) (6 valleys). Here k is in the reciprocal axes of the conventional cell. Valleys with a barrier of under 15 meV between them count as one.", "If the real crystal has a gap, even HSE06 may leave it too narrow or closed, since the structure was relaxed without one, which can move the bonds that set it.", "The undoped values hang on the overlap, and the coefficient above all on the assumption that electrons and holes have the same relaxation time.", "The highest power factor is sought among the dopings of 10¹⁷ to 10²¹ per cm³ that give the coefficient the carriers' own sign, and leave the Fermi level within 0.5 eV of the overlap. At 300, 600 and 900 K it is still rising at one of those limits. At 300, 600 and 900 K its coefficient is under 100 μV/K in size, so the carriers' own conduction of heat would leave a poor thermoelectric.", "The remaining notes are on the crystal's structure and ground state.", "The crystal's relaxation began in space group Ima2 with 18 atoms in the primitive cell, and ended within 0.03 Å of the higher symmetry of space group P-62m.", "The crystal lies 8 meV per atom above another structure of this formula, one built by analogy with a form of LuAgSn, in space group P6_3mc."]}, "run_times": {"this_property": ["r²SCAN+SOC single point with band energies, 4 runs (9 atoms, 360 k-points): from 31 s (bands at 30 k-points) to 72 s (bands at 189 k-points) on 16 vCPUs (Intel Xeon), summing to 3.6 min.", "BoltzTraP2, band interpolation and Boltzmann transport (9 atoms, 26 bands, 403 irreducible k-points): 26 s on 4 vCPUs (AMD EPYC).", "BoltzTraP2, band interpolation and search for valleys (9 atoms, 26 bands, 403 irreducible k-points): 17 s on 4 vCPUs (AMD EPYC).", "Together these used 61 vCPU-minutes."]}}